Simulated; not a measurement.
{"material": "amorphous As₃₅Se₃₅Te₃₀", "family": "infrared chalcogenide glasses", "design": {"base": "As", "second": "Te", "second_percent": 30, "third": "Se", "third_percent": 35, "fourth": null, "fourth_percent": 0}, "nominal_atomic_percent": {"As": 35.0, "Se": 35.0, "Te": 30.0}, "method": "One cell of this glass, which learned potentials quenched from the melt and DFT then relaxed. One cell's values scatter about the glass's. The melts were cooled under a load, which was chosen to bring six trial glasses near their measured densities. So fast a quench leaves more disorder than a real glass has, and the composition may really crystallise or unmix. VASP then calculated the cells in r²SCAN+rVV10 at one k-point, without spin. A cell counts as relaxed if no force is over 0.15 eV/Å. A learned potential proposes how the ions follow a strain or a field, and directions in which it slides are pinned. That can leave one cell's modulus a fifth too high. The moduli are Voigt's averages, an upper bound. Neighbours are counted within 0.4 Å of the sum of their covalent radii but not across four-membered rings, and their means are over the atoms. The mean bond length averages each kind of bond's median. The formation energy is from the elements' crystals and molecules, whose runs had their own cutoff and k-meshes, with no correction. The electrons' responses are plain r²SCAN's. The spectrum is of independent electrons on a finer mesh, with the empty bands raised by HSE06's shift. Tauc's line is fitted where α is 100,000 to 400,000 per cm. The index is at 1550 nm, from that spectrum alone. The index leaves out the defects' absorption, below the Tauc gap or under 0.25 eV in r²SCAN. A nearly gapless cell's index can be a fifth from the others'.", "check_against_measurements": {"summary": "Against measurements on chalcogenide films and glasses, this method's mean error, and its root-mean-square error in a change, were: density 3% low and 4% (32 cases, and 1 with no value); Young's modulus 14% low and 20% (32 cases); index 7% high and 11% (18 cases); dielectric constant κ 4% high and 24% (8 cases, and 2 with no value); Tauc gap 22% low and 29% (27 cases). Over amorphous materials of all sorts, they were 1% high and 2% for 50 bond lengths, and 1% high and 13% for 53 coordination numbers. Between like materials the Tauc gap did no better than predicting no change. There were too few cases to judge dielectric constant κ. No formation energy or thermal conductivity was compared.", "properties": {"density": {"bar": "met", "least_change_taken_as_resolved": "10%"}, "Young's modulus": {"bar": "missed, with an error in a change of 20%, against a bar of 13% and 44% for predicting no change", "least_change_taken_as_resolved": "22%"}, "refractive index": {"bar": "missed, with an error in a change of 11%, against a bar of 3.5% and 22% for predicting no change", "least_change_taken_as_resolved": "13%"}, "mean bond length": {"bar": "missed, with an error in a change of 2.7% among films, against a bar of 2% and 22% for predicting no change", "least_change_taken_as_resolved": "4%"}, "mean coordination number": {"bar": "missed, with an error in a change of 13% (15% among films), against a bar of 10% and 69% for predicting no change", "least_change_taken_as_resolved": "17%"}}, "failed": {"Tauc gap, between like materials": "an error in a change of 29%, against a bar of 9% and 24% for predicting no change"}}, "atoms_in_the_cell": {"As": 34, "Se": 34, "Te": 29}, "density_g_per_cm3": 4.923, "youngs_modulus_gpa": 15.228, "mean_coordination": 2.351, "mean_bond_length_angstrom": 2.535, "formation_energy_ev_per_atom": 0.044, "refractive_index": 3.538, "tauc_gap_ev": 1.049, "bulk_modulus_gpa": 14.721, "shear_modulus_gpa": 5.735, "hse06_gap_between_levels_at_gamma_ev": 0.254, "failures": ["It gave no response to a field. Its gap in r²SCAN is under 0.25 eV, which is too narrow for a finite field."], "structure_from_the_learned_potential": {"cubic_cell_side_angstrom": 14.378, "positions_angstrom": {"As": [[11.749, 0.411, 12.524], [1.367, 6.798, 6.874], [6.725, 13.736, 5.138], [7.433, 1.683, 12.146], [11.324, 11.452, 9.358], [3.326, 9.545, 6.824], [7.285, 5.926, 2.824], [1.135, 13.49, 4.985], [0.842, 13.169, 2.525], [11.46, 3.921, 11.751], [6.053, 4.928, 12.058], [10.276, 9.805, 3.463], [5.846, 0.038, 13.086], [13.476, 3.742, 0.205], [11.837, 4.805, 9.472], [5.652, 9.879, 0.341], [13.024, 11.841, 2.588], [14.253, 2.895, 4.703], [11.762, 0.505, 1.818], [4.598, 12.857, 6.145], [5.94, 0.352, 8.723], [12.879, 12.445, 6.801], [3.473, 9.534, 11.037], [12.486, 5.031, 2.11], [9.3, 12.066, 8.092], [13.609, 7.774, 9.771], [2.061, 11.472, 10.024], [12.731, 2.636, 8.608], [4.856, 11.496, 11.815], [1.409, 10.609, 0.483], [3.482, 1.23, 7.131], [9.529, 6.871, 10.718], [8.222, 10.648, 10.932], [9.738, 6.347, 3.036]], "Se": [[1.733, 8.605, 5.287], [13.58, 9.854, 1.388], [13.923, 5.512, 10.446], [4.209, 8.779, 1.951], [7.614, 6.354, 9.248], [10.543, 12.069, 6.036], [2.108, 2.809, 10.126], [10.247, 4.786, 1.276], [2.515, 1.089, 4.826], [6.979, 6.455, 0.553], [3.325, 13.231, 11.059], [11.837, 12.751, 0.71], [8.711, 9.753, 8.722], [4.582, 1.495, 0.039], [10.747, 1.65, 14.347], [14.334, 3.648, 7.054], [4.126, 11.656, 14.109], [1.466, 8.062, 8.969], [4.767, 10.646, 5.198], [13.318, 0.039, 5.426], [2.361, 11.321, 2.574], [7.011, 1.178, 6.691], [12.043, 3.38, 3.829], [9.987, 8.269, 1.655], [10.631, 1.808, 10.922], [1.685, 11.978, 7.776], [5.755, 2.875, 10.873], [2.451, 8.417, 0.425], [9.391, 5.074, 12.283], [5.244, 9.134, 9.532], [0.357, 5.706, 14.0], [10.41, 11.659, 11.541], [12.404, 13.6, 8.863], [5.743, 12.413, 8.207]], "Te": [[11.977, 8.911, 6.924], [12.717, 9.056, 4.285], [0.974, 2.467, 1.573], [6.634, 8.243, 3.914], [14.097, 8.804, 12.201], [7.98, 2.017, 2.535], [8.295, 8.461, 12.386], [3.524, 3.778, 7.903], [2.743, 4.657, 14.001], [9.796, 4.331, 6.244], [14.133, 1.471, 11.901], [1.574, 0.649, 8.843], [8.182, 4.005, 8.526], [5.896, 3.902, 0.209], [10.755, 1.877, 7.037], [4.774, 7.336, 7.585], [13.097, 6.311, 6.73], [1.065, 5.209, 3.879], [14.126, 11.407, 11.381], [3.66, 5.976, 11.687], [8.946, 8.552, 5.422], [9.731, 0.108, 3.516], [7.993, 14.232, 10.31], [5.634, 0.664, 3.122], [7.933, 13.007, 14.184], [5.129, 4.776, 5.672], [7.16, 11.402, 1.902], [0.883, 0.321, 14.133], [3.689, 4.539, 3.313]]}}, "structure_relaxed_by_dft": {"cubic_cell_side_angstrom": 14.443, "positions_angstrom": {"As": [[11.578, 0.334, 12.723], [1.365, 6.805, 6.847], [6.828, 13.784, 5.16], [7.396, 1.656, 12.28], [11.446, 11.477, 9.532], [3.358, 9.559, 6.72], [7.537, 5.859, 2.944], [1.069, 13.512, 5.077], [0.891, 13.286, 2.593], [11.552, 3.836, 11.732], [6.091, 4.986, 12.046], [10.118, 10.006, 3.651], [5.786, 14.418, 13.209], [13.652, 3.785, 0.07], [11.972, 4.755, 9.465], [5.736, 10.049, 0.429], [13.108, 11.984, 2.575], [14.267, 2.829, 4.622], [11.841, 0.629, 1.81], [4.642, 12.878, 6.086], [5.905, 0.268, 8.764], [12.801, 12.475, 6.835], [3.506, 9.533, 11.059], [12.724, 5.075, 2.029], [9.355, 12.091, 8.34], [13.716, 7.775, 9.8], [2.086, 11.45, 10.025], [12.86, 2.589, 8.508], [4.856, 11.542, 11.832], [1.441, 10.749, 0.499], [3.439, 1.097, 7.237], [9.58, 6.859, 10.774], [8.292, 10.667, 11.131], [9.96, 6.544, 3.003]], "Se": [[1.756, 8.562, 5.2], [13.683, 9.992, 1.425], [14.047, 5.476, 10.428], [4.243, 8.787, 1.902], [7.602, 6.445, 9.341], [10.405, 12.108, 6.19], [1.782, 2.779, 10.081], [10.455, 5.067, 1.176], [2.397, 1.075, 4.954], [7.163, 6.318, 0.626], [3.307, 13.286, 11.033], [12.107, 12.989, 0.599], [8.703, 9.786, 8.912], [4.61, 1.143, 0.454], [10.738, 1.793, 0.014], [14.404, 3.638, 6.941], [4.133, 11.695, 14.124], [1.498, 8.081, 8.939], [4.83, 10.681, 5.084], [13.256, 14.401, 5.404], [2.4, 11.418, 2.599], [7.106, 1.092, 6.766], [12.091, 3.497, 3.766], [9.892, 8.573, 1.731], [10.682, 1.724, 10.942], [1.61, 12.078, 7.81], [5.75, 2.851, 10.97], [2.472, 8.529, 0.376], [9.433, 4.968, 12.21], [5.244, 9.279, 9.471], [0.401, 5.852, 14.055], [10.499, 11.65, 11.728], [12.421, 13.639, 8.922], [5.759, 12.403, 8.178]], "Te": [[12.006, 8.892, 7.039], [12.602, 9.307, 4.385], [1.108, 2.519, 1.375], [6.62, 8.109, 3.988], [14.303, 8.711, 12.215], [8.186, 2.206, 2.796], [8.253, 8.4, 12.437], [3.462, 3.605, 8.081], [2.88, 4.945, 14.074], [9.765, 4.48, 6.29], [13.988, 1.262, 11.99], [1.462, 0.499, 8.895], [8.019, 4.122, 8.47], [5.932, 4.051, 0.155], [10.776, 2.029, 6.973], [4.811, 7.432, 7.576], [13.162, 6.363, 6.692], [1.072, 5.111, 3.876], [14.281, 11.343, 11.451], [3.688, 5.958, 11.549], [8.858, 8.587, 5.538], [9.797, 0.068, 3.463], [7.9, 14.246, 10.44], [5.775, 0.941, 3.199], [7.898, 13.063, 14.297], [5.12, 4.608, 5.779], [7.033, 11.704, 2.051], [1.566, 0.611, 13.744], [3.692, 4.364, 3.435]]}}, "run_times": ["melt and quench on a learned NEP in LAMMPS, and an anneal on PET-MAD-S 1.6, 6 runs (97 to 103 atoms): 970 to 1,230 s each on 4 vCPUs (AMD EPYC).", "r²SCAN+rVV10 relaxation in VASP, 6 runs (97 to 103 atoms): 638 to 3,373 s each on 16 vCPUs (AMD EPYC, Intel Xeon).", "r²SCAN response to a field in VASP (97 atoms): 1,353 s on 16 vCPUs (Intel Xeon).", "r²SCAN+rVV10 force constants in VASP (97 atoms): 674 s on 16 vCPUs (AMD EPYC).", "r²SCAN+rVV10 elastic constants in VASP, 6 runs (97 to 103 atoms): 923 to 2,077 s each on 16 vCPUs (AMD EPYC).", "HSE06 levels in VASP, 4 runs (97 to 103 atoms): 212 to 247 s each on 16 vCPUs (AMD EPYC).", "r²SCAN optical spectrum in VASP, 4 runs (97 to 103 atoms): 332 to 824 s each on 16 vCPUs (AMD EPYC, Intel Xeon).", "r²SCAN response to a field in VASP, with no result, 3 runs: 113 to 13,853 s each on 16 vCPUs (AMD EPYC, Intel Xeon)."]}